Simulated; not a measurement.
{"formula": "Sr2GaUO6", "space_group": "P2_1/c", "property": "refractive index and optical absorption", "method": {"name": "r²SCAN+U by independent particles, moved to HSE06's gap, without excitons, local fields, phonons or spin–orbit coupling", "program": "dft", "known_error": "We have no test on magnets, and in our tests on 54 other crystals with direct gaps over 1.2 eV, it missed the refractive index measured below the gap by 3% on average."}, "notes": ["In a magnet one shift for all transitions is crude, and those within an ion's own shell, which colour many such crystals, are missing. With uranium, spin–orbit coupling could lower the edge by anything from almost nothing to about 1.2 eV, and no value from this spectrum is corrected for that. If p, d or f levels of uranium form a band edge, spin–orbit coupling mixes them, which can brighten a weak or forbidden transition, though not one that parity forbids. r²SCAN+U misplaces the f levels of uranium, so the transitions from or to them are unreliable.", "Spin–orbit coupling, which is left out, splits a partly filled f shell, and may change the gap and this spectrum markedly.", "The onsets share the error of HSE06's gap. We have no test on such magnets, and in our tests on four magnetic dioxides of actinides HSE06 missed the measured gap by 0.3 eV on average.", "Coordinates of k are in the reciprocal axes of the conventional cell.", "The remaining notes are on the crystal's structure and ground state.", "The ground state's moments on uranium are the spins alone, without the orbital moments that spin–orbit coupling brings. The real moments on uranium, and their order, may be quite different, or they may vanish.", "In our tests on UO₂, CeO₂ and CeF₃, the gap in r²SCAN+U was about 1 to 3 eV too narrow (against the measured gaps in Chen and Kaltsoyannis, J. Phys. Chem. C 126, 11426, 2022; Lukens et al., Chemical Science, 2023; and Itoh et al., Journal of Luminescence, 2009).", "With spin–orbit coupling a gap in r²SCAN+U is usually too narrow, so it needn't be nearer the real one than the gap without.", "r²SCAN+U can choose the wrong magnetic order, or give one to a crystal that really has none."], "structure": {"cell": {"a": 5.77, "b": 5.77, "c": 9.958, "beta": 125.14}, "sites": [["Sr", "4e", 0.2427, 0.0245, 0.7486], ["Ga", "2a", 0, 0, 0], ["U", "2d", 0.5, 0, 0.5], ["O", "4e", 0.1774, 0.2287, 0.4659], ["O", "4e", 0.2353, 0.7129, 0.4654], ["O", "4e", 0.3067, 0.0118, 0.2413]], "relaxed_in": "r²SCAN+U (U = 1 eV on uranium)", "starting_structure": "a calculated one from the Alexandria database"}, "values": {"refractive_index_at_long_wavelengths": 1.98, "electronic_permittivity": 3.91, "refractive_index_at_589_nm": 2.01, "refractive_index_at_589_nm_by_polarisation": {"along b": 2.01, "at 15° from c": 2.01, "at 21° from a": 2.02}, "birefringence_at_long_wavelengths": 0.012, "birefringence_at_589_nm": 0.013, "abbe_number": 40, "onset_of_direct_absorption_at_1_per_μm_eV": 5.48, "onset_above_band_gap_eV": 1.46, "onset_of_direct_absorption_at_10_per_μm_eV": 5.66, "direct_absorption_at_589_nm_per_μm": 0, "efficiency_of_an_ideal_solar_cell_0.5_μm_thick_by_direct_absorption_percent": 0.0}, "ground_state": {"method": "r²SCAN+U", "program": "dft", "energy_above_hull_meV_per_atom": 9, "magnetic_order": "antiferromagnetic"}, "notes_on_the_results": {"notes": ["Every transition is moved up by 1.30 eV, which makes the least direct gap 4.02 eV, as in HSE06. That is also its band gap.", "The transition across r²SCAN+U's least direct gap, at the zone-boundary point k = (0, 0.5, 0.5), is forbidden or nearly so: its Kane energy 2|p|²/m is under 0.01 eV. No transition at that point up to 3.0 eV higher has a mean Kane energy of 1 eV.", "Direct absorption that is under 1 per μm, but can still matter in a thick piece, begins at the least direct gap of 4.02 eV.", "The polarisations' onsets lie close together: their spread, from where one reaches 1 per μm to where all do, is 0.06 eV.", "Up to 11 eV, the mean ε₂, smoothed by 0.1 eV, has peaks of 4.3 at 7.1 eV and 6.6 at 9.7 eV."]}, "run_times": {"this_property": ["HSE06 single point with band energies, 2 runs (20 atoms, 36 k-points, bands at 6 k-points, spin-polarised): 7.9 to 11 min each on 16 vCPUs (Intel Xeon).", "PBEsol+U single point, 2 runs (20 atoms, 8 k-points, spin-polarised): 21 to 23 s each on 4 vCPUs (Intel Xeon).", "PBEsol+U search for the lowest filling of the orbitals (20 atoms, 8 k-points, spin-polarised, light settings): 17 s on 4 vCPUs (Intel Xeon).", "r²SCAN+U single point with independent-particle optics, 2 runs (20 atoms, 150 k-points, spin-polarised): 62 s (1 k-point for the optics, 76 empty bands) and 38 min (103 empty bands, k·p interpolation between the k-points) on 16 vCPUs.", "Together these used 16 vCPU-hours."]}}